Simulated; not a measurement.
{"formula": "KLiTeCl6", "space_group": "P312", "property": "refractive index and optical absorption", "method": {"name": "r²SCAN with spin–orbit coupling, by independent particles, with the shift that would give HSE06's gap without the coupling, and without excitons, local fields or phonons", "program": "dft", "known_error": "In our tests it missed 15 measured gaps of compounds of Tl, Pb or Bi by 0.4 eV on average, mostly too low, and eight refractive indices were 4% too high."}, "notes": ["Each transition is smeared by 0.1 eV, which limits how well an onset is placed.", "The onsets share the error of HSE06's gap. In our tests on 150 semiconductors to which it gave 1 to 4 eV, HSE06 missed the measured gap by 0.3 eV on average, and was up to about 1 eV too narrow in ionic ones.", "The remaining notes are on the crystal's structure and ground state.", "The gap of a halide in r²SCAN+rVV10 is typically 25 to 35% too narrow, by our tests.", "With spin–orbit coupling a gap in r²SCAN+rVV10 is usually too narrow, so it needn't be nearer the real one than the gap without."], "structure": {"cell": {"a": 6.597, "c": 6.701}, "sites": [["K", "1a", 0, 0, 0], ["Li", "1d", "1/3", "2/3", 0.5], ["Te", "1f", "2/3", "1/3", 0.5], ["Cl", "6l", 0.3687, -0.0005, 0.7185]], "relaxed_in": "r²SCAN+rVV10", "starting_structure": "a calculated one from the Alexandria database"}, "values": {"refractive_index_at_long_wavelengths": 1.96, "electronic_permittivity": 3.85, "refractive_index_at_589_nm": 2.07, "refractive_index_at_589_nm_by_polarisation": {"across c": 2.08, "along c": 2.05}, "birefringence_at_long_wavelengths": 0.028, "birefringence_at_589_nm": 0.036, "abbe_number": 11, "onset_of_direct_absorption_at_1_per_μm_eV": 3.44, "onset_above_band_gap_eV": 0.0, "onset_of_direct_absorption_at_10_per_μm_eV": 3.52, "direct_absorption_at_589_nm_per_μm": 0, "efficiency_of_an_ideal_solar_cell_0.5_μm_thick_by_direct_absorption_percent": 1.5}, "ground_state": {"method": "r²SCAN+rVV10", "program": "dft", "energy_above_hull_meV_per_atom": 26, "magnetic_order": "none"}, "notes_on_the_results": {"notes": ["Every transition is moved up by 0.54 eV, which without the coupling would make the least direct gap 3.80 eV, as in HSE06. The coupling narrows r²SCAN's least direct gap by 0.36 eV, to 2.90 eV, which the shift makes 3.44 eV. It narrows r²SCAN's band gap by 0.37 eV, and the same change turns the 3.80 eV in HSE06 into 3.44 eV.", "Up to 10 eV, the mean ε₂, smoothed by 0.1 eV, has peaks of 4.4 at 3.7 eV, 7.0 at 4.4 eV and 5.4 at 6.4 eV.", "Without the coupling, by the same functional and shift, absorption would reach 1 per μm at 3.80 eV, which is at its band gap of 3.80 eV; the index at 589 nm would be 2.06; the Abbe number would be 12.0; a film's efficiency would be 0.3%."]}, "run_times": {"this_property": ["r²SCAN single point, 2 runs (9 atoms): 7 s (4×4×4 k-mesh) and 14 s (192 k-points) on 4 vCPUs (Intel Xeon).", "r²SCAN single point with band energies, 3 runs (9 atoms, 4×4×4 k-mesh): from 10 s (bands at 14 k-points) to 28 s (bands at 55 k-points) on 4 vCPUs (Intel Xeon), summing to 62 s.", "HSE06 single point with band energies (9 atoms, 3×3×3 k-mesh, bands at 4 k-points): 33 s on 16 vCPUs (Intel Xeon).", "r²SCAN+SOC single point with band energies (9 atoms, 4×4×4 k-mesh, with a search for the band edges over many further k-points): 21 s on 16 vCPUs (Intel Xeon).", "r²SCAN+SOC single point with independent-particle optics (9 atoms, 96 k-points, 6,144-point k-mesh for the optics, 162 bands): 11 min on 16 vCPUs (Intel Xeon).", "r²SCAN single point with independent-particle optics (9 atoms, 96 k-points, 6,144-point k-mesh for the optics, 81 bands): 3.0 min on 16 vCPUs (Intel Xeon).", "r²SCAN single point with independent-particle optics (9 atoms, 81 k-points, 81 bands, k·p interpolation between the k-points): 45 s on 4 vCPUs (Intel Xeon).", "Together these used 4.2 vCPU-hours."]}}